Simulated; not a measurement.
{"molecule": "LaEt3", "what": "The cross section and rate for the ionisation of triethyllanthanum by electrons, with its polarisability, in the gas", "formula": "C6H15La", "ligands": {"Et": "ethyl"}, "about": "Each species is calculated as one molecule in vacuum, in its lowest form found. Molecules are chosen to fill series, and some have never been made.", "note": "LaEt3 has 3 further La–C contacts at a bonding distance (2.90 Å) and 3 further La–H contacts at a bonding distance (2.45 Å).", "series": ["The ions of MEt3, in the gas", "The ions of LaEt2X, in the gas", "The ions of LaX3, in the gas", "The ions of LaH₃₋ₙEtₙ, in the gas", "The ions of LaEt₃₋ₙClₙ, in the gas", "The ions of LaEt₃₋ₙ(NH2)ₙ, in the gas", "The ions of LaEt₃₋ₙ(OH)ₙ, in the gas"], "method": {"structure": "The lowest form found of the neutral, a singlet, from starts that the learned potential OrbMol-v2 proposed. It was relaxed in ωB97X-D3(BJ), in PySCF.", "cross_section": "The binary-encounter-Bethe (BEB) model of Kim and Rudd (Phys. Rev. A 50, 3954), a formula with no fitted constant, on the binding and kinetic energies of Hartree–Fock orbitals from PySCF 2.15.1. Those are in def2-TZVP. The level with the largest share (79%) of the orbital that ωB97X-D3(BJ)'s ion lacks is moved to ωB97M-V's vertical ionisation energy, as is any that lies above that, and the others keep Hartree–Fock's energies, which are often too deep. The rates depend strongly on those levels, so they're rougher than the peak. It's the total over all the ions that a collision gives, but leaves out excitation followed by autoionisation. Orbitals of like energies are listed together. Atoms beyond Ne have that basis uncontracted, and SBKJC core potentials, after Huo and Kim (Chem. Phys. Lett. 319, 576). Ionisation from those cores is left out.", "on_G₀W₀'s_levels": "The same sum, on ωB97X-D3(BJ)'s orbitals in that basis, with their binding energies from PySCF's G₀W₀ (density-fitted, by analytic continuation), and with no level moved. Each estimates a band of the photoelectron spectrum, without spin–orbit coupling, though beyond about 20 eV a real band often breaks up into satellites. Levels that DFT puts deeper than 40 eV only keep DFT's energies, and are marked so. A level's make-up is Löwdin's, in the free atoms' orbitals.", "dipole_and_polarisability": "ωB97M-V without its VV10 term, in PySCF, with all electrons in x2c-TZVPPall and diffuse functions. The polarisability is the electronic part alone, from the dipole in small static fields."}, "checks_against_measurements": ["On 1 measured peak cross section of a transition metal's compound, BEB on Hartree–Fock's levels is off by 0.30 Å² (2.0%), but that is too few to judge. BEB on G₀W₀'s levels is off by 9.7%.", "The rates, and the cross sections away from the peak, aren't checked.", "On 23 measured first photoelectron bands of transition metals' compounds (mostly closed shells), G₀W₀ is off by a mean of 0.25 eV (2.6%) and at most 0.7 eV, which passes the limit of 5% that was set beforehand. Their deeper levels aren't checked.", "On 16 measured polarisabilities (of hydrides, halides, three metallocenes and OsO4), ωB97M-V is off by a mean of 0.31 Å³ (3.6%), which passes the limit of 6% that was set beforehand, as do its trends. It had no case like this one, so this counts as unchecked."], "vertical_ionisation_energy_eV": {"ωB97M-V": 7.49, "PBE0-D3(BJ)": 7.16, "r²SCAN-D4": 6.94, "B2GP-PLYP-D3(BJ)": 7.38, "CCSD(T)": 7.45}, "Hartree–Fock_orbitals_[binding_eV,kinetic_eV,electrons]": [[8.2, 29.0, 4, "moved to the ionisation energy"], [8.4, 28.5, 2], [12.8, 27.2, 6], [13.7, 31.0, 6], [15.2, 26.2, 4], [15.5, 24.8, 2], [16.1, 23.9, 6], [21.8, 32.7, 6], [25.7, 30.6, 4], [26.7, 29.0, 2], [27.5, 28.9, 2], [28.3, 27.2, 4], [47.4, 16.9, 2], [304.7, 436.0, 12]], "BEB_cross_section_Å²": {"8 eV": 0.28, "10 eV": 1.77, "12 eV": 3.19, "15 eV": 5.63, "20 eV": 10.7, "30 eV": 17.6, "50 eV": 23.1, "70 eV": 24.0, "100 eV": 22.9, "200 eV": 17.7, "500 eV": 10.2, "1000 eV": 6.12}, "its_peak": {"eV": 68, "Å²": 24.0}, "BEB_rate_coefficient_for_Maxwellian_electrons_m³_per_s": {"kT = 2 eV": {"value": 1.8e-15, "with_the_methods'_highest_and_lowest_ionisation_energies": [1.8e-15, 2.5e-15]}, "kT = 3 eV": {"value": 9.6e-15, "with_the_methods'_highest_and_lowest_ionisation_energies": [9.6e-15, 1.2e-14]}, "kT = 5 eV": {"value": 4.5e-14, "with_the_methods'_highest_and_lowest_ionisation_energies": [4.5e-14, 5.1e-14]}, "kT = 10 eV": {"value": 1.9e-13, "with_the_methods'_highest_and_lowest_ionisation_energies": [1.9e-13, 2.1e-13]}}, "on_G₀W₀'s_levels": {"G₀W₀_levels_[binding_eV,kinetic_eV,electrons,make-up]": [[7.5, 29.5, 4, "64% C 2p, 21% La 5d"], [7.8, 28.9, 2, "70% C 2p"], [12.0, 27.8, 6, "52% C 2p, 46% H 1s"], [12.7, 31.7, 6, "72% C 2p, 24% H 1s"], [14.2, 26.3, 6, "58% C 2p, 33% H 1s"], [15.0, 24.3, 6, "64% C 2p, 31% H 1s"], [19.2, 33.6, 6, "37% C 2s, 35% H 1s"], [22.9, 34.3, 4, "42% C 2s, 25% La 5p"], [23.4, 34.9, 2, "55% C 2s, 27% H 1s"], [24.8, 24.2, 6, "74% La 5p"], [42.7, 17.1, 2, "94% La 5s", "DFT's"], [278.9, 435.6, 12, "99% C 1s", "DFT's"]], "BEB_cross_section_Å²": {"8 eV": 0.307, "10 eV": 1.95, "12 eV": 3.42, "15 eV": 6.6, "20 eV": 12.4, "30 eV": 20.2, "50 eV": 26.0, "70 eV": 26.7, "100 eV": 25.4, "200 eV": 19.4, "500 eV": 11.1, "1000 eV": 6.64}, "its_peak": {"eV": 66, "Å²": 26.7}, "BEB_rate_coefficient_for_Maxwellian_electrons_m³_per_s": {"kT = 2 eV": 2.1e-15, "kT = 3 eV": 1.1e-14, "kT = 5 eV": 5.2e-14, "kT = 10 eV": 2.2e-13}, "agreement": "Its first level, at 7.54 eV, is within 1% of ωB97M-V's vertical ionisation energy without its spin–orbit shift. Its peak is 11% above that on Hartree–Fock's levels, and its rate at kT = 3 eV is 14% above theirs."}, "in_ωB97M-V": {"dipole_moment_D": 1.59, "mean_polarisability_Å³": 19.7}, "atoms_in_ωB97X-D3(BJ)_Å": "La 0.000 0.000 0.000; C 0.570 -0.744 2.749; C 1.160 -1.529 1.584; H -0.074 0.150 2.447; H 1.318 -0.280 3.412; H -0.117 -1.328 3.384; H 0.843 -2.584 1.599; H 2.262 -1.496 1.585; C 0.758 2.801 -0.134; C 1.323 1.785 -1.120; H 0.158 3.599 -0.600; H 0.033 2.368 0.636; H 1.516 3.285 0.502; H 2.421 1.713 -1.050; H 1.055 2.032 -2.161; C -2.902 0.068 -0.084; C -2.107 -0.771 -1.077; H -3.560 -0.518 0.578; H -3.517 0.857 -0.546; H -2.268 0.658 0.661; H -2.281 -0.448 -2.117; H -2.354 -1.842 -0.998", "run_times": ["ωB97X-D3(BJ) relaxations of a neutral species, with its vibrations, and its single points in four functionals and with spin–orbit coupling, and its ions at that structure, its Hartree–Fock orbitals and its dipole in small fields, in PySCF (22 atoms): 1,418 s on 8 vCPUs (AMD EPYC).", "ωB97X-D3(BJ) single points of a neutral and its cation, with the neutral's Hartree–Fock orbitals and G0W0 levels, in PySCF (22 atoms): 169 s on 8 vCPUs (AMD EPYC)."]}